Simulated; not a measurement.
{"material": "amorphous Ta₆₉Si₃₁ oxide", "family": "optical oxide films and glasses", "design": {"base": "Ta", "second": "Si", "second_percent": 31, "third": null, "third_percent": 0, "fourth": null, "fourth_percent": 0}, "nominal_atomic_percent": {"O": 70.1, "Si": 9.27, "Ta": 20.63}, "method": "The learned potential PET-MAD-S 1.6 cooled 6 melts of about 97 atoms (starting temperature 4200 to 4500 K) at 92 to 99 K/ps, with its pressure corrected to DFT's, to 45% of their starting temperature, and then to 300 K in a few ps. r²SCAN+rVV10 then relaxed each glass's atoms and volume at 0 K. Springs kept the hot anions from pairing. So fast a quench leaves more disorder than a real glass has, and the composition may really crystallise or unmix. VASP then calculated the cells in r²SCAN+rVV10 at one k-point, without spin. A cell counts as relaxed if no force is over 0.15 eV/Å. A learned potential proposes how the ions follow a strain or a field, and directions in which it slides are pinned. That can leave one cell's modulus a fifth too high. The moduli are Voigt's averages, an upper bound. Neighbours are counted within 1.32 times the cation's usual distance to its three nearest anions, and their means are over the cations. The mean bond length averages each kind of bond's median. The formation energy is from the elements' crystals and molecules, whose runs had their own cutoff and k-meshes, with no correction. The electrons' responses are plain r²SCAN's. The spectrum is of independent electrons on a finer mesh, with the empty bands raised by HSE06's shift. Tauc's line is fitted where α is 30,000 to 200,000 per cm, and no gap is given where it ends well below the cells' lowest transitions. The index is at 633 nm, from ε∞ in a finite field, with that spectrum's dispersion.", "check_against_measurements": {"summary": "Against measurements on dense films and bulk glasses of oxides and oxynitrides, this method's mean error, and its root-mean-square error in a change, were: density 1% low and 5% (45 cases); Young's modulus 18% low and 21% (29 cases); index 1% high and 3% (34 cases); dielectric constant κ 3% low and 37% (76 cases); Tauc gap 13% low and 23% (31 cases, and 1 with no value). Over amorphous materials of all sorts, they were 1% high and 2% for 50 bond lengths, and 1% high and 13% for 53 coordination numbers. No formation energy or thermal conductivity was compared.", "properties": {"density": {"bar": "met", "least_change_taken_as_resolved": "12%"}, "Young's modulus": {"bar": "missed, with an error in a change of 21% (23% among films), against a bar of 11% and 64% for predicting no change", "least_change_taken_as_resolved": "26%"}, "refractive index": {"bar": "missed, with an error in a change of 4.1% among films, against a bar of 3.5% and 19% for predicting no change", "least_change_taken_as_resolved": "7%"}, "dielectric constant κ": {"bar": "missed, with an error in a change of 37% (45% among films), against a bar of 15% and 90% for predicting no change", "least_change_taken_as_resolved": "57%"}, "Tauc gap": {"bar": "missed, with an error in a change of 23%, against a bar of 9% and 39% for predicting no change", "least_change_taken_as_resolved": "26%"}, "mean bond length": {"bar": "missed, with an error in a change of 2.7% among films, against a bar of 2% and 22% for predicting no change", "least_change_taken_as_resolved": "4%"}, "mean coordination number": {"bar": "missed, with an error in a change of 13% (15% among films), against a bar of 10% and 69% for predicting no change", "least_change_taken_as_resolved": "17%"}}}, "density_g_per_cm3": {"mean": 5.957, "standard_error": 0.063, "cells": 6}, "youngs_modulus_gpa": {"mean": 84.691, "standard_error": 3.914, "cells": 6}, "refractive_index": {"mean": 1.913, "standard_error": 0.014, "cells": 4}, "static_dielectric_constant": {"mean": 13.049, "standard_error": 0.479, "cells": 4}, "tauc_gap_ev": {"mean": 4.908, "standard_error": 0.028, "cells": 4}, "mean_coordination": {"mean": 5.092, "standard_error": 0.033, "cells": 6}, "mean_bond_length_angstrom": {"mean": 1.862, "standard_error": 0.002, "cells": 6}, "formation_energy_ev_per_atom": {"mean": -3.001, "standard_error": 0.007, "cells": 6}, "reuss_lower_bound_on_youngs_modulus_gpa": 67.961, "neighbours": {"O": {"Si": {"number": 0.529, "median_distance_angstrom": 1.621}, "Ta": {"number": 1.642, "median_distance_angstrom": 1.94}}, "Si": {"O": {"number": 4.0, "median_distance_angstrom": 1.621}}, "Ta": {"O": {"number": 5.583, "median_distance_angstrom": 1.94}}}, "spectrum": {"note": "Near and below the gap it includes the defect states that so fast a quench leaves.", "photon_energy_ev": [3.9, 4.4, 4.9, 5.4, 5.9, 6.4, 6.9, 7.4, 7.9], "epsilon_2": [0.0, 0.0, 0.043, 0.702, 2.418, 3.883, 4.225, 3.985, 3.587]}, "notes_on_the_results": {"remarks": ["HSE06's highest filled and lowest empty levels at Γ, which may be a defect's, lie 4.94, 4.80, 4.91, 4.82 eV apart in the cells. It puts the six levels on each side of the gap 1.08 eV further apart, on average, than r²SCAN does.", "Tauc's line is fitted to the cells' mean r²SCAN spectrum of independent electrons, raised by that much, where α is 30,000 to 200,000 cm⁻¹. α first reaches 10,000 cm⁻¹ at 5.00 eV and 100,000 cm⁻¹ at 5.50 eV.", "The cells' own indices are 1.942, 1.879, 1.925, 1.904, and those cells' mean density is 5.906 g/cm³."]}, "run_times": ["melt and quench on the learned potential PET-MAD-S 1.6 (with VASP's single points, to correct its pressure), 6 runs (97 atoms): 3,244 to 5,644 s each on 4 vCPUs (Intel Xeon).", "r²SCAN+rVV10 relaxation in VASP, 6 runs (97 atoms): 358 to 1,249 s each on 16 vCPUs (AMD EPYC, Intel Xeon).", "r²SCAN response to a field in VASP, 4 runs (97 atoms): 1,051 to 2,048 s each on 16 vCPUs (AMD EPYC, Intel Xeon).", "r²SCAN+rVV10 force constants in VASP, 4 runs (97 atoms): 510 to 907 s each on 16 vCPUs (AMD EPYC, Intel Xeon).", "r²SCAN+rVV10 elastic constants in VASP, 6 runs (97 atoms): 760 to 1,517 s each on 16 vCPUs (AMD EPYC, Intel Xeon).", "HSE06 levels in VASP, 4 runs (97 atoms): 183 to 282 s each on 16 vCPUs (AMD EPYC, Intel Xeon).", "r²SCAN optical spectrum in VASP, 4 runs (97 atoms): 427 to 927 s each on 16 vCPUs (AMD EPYC, Intel Xeon).", "r²SCAN response to a field in VASP (again, by damped steps, as the Born charges had missed their sum rule), 2 runs (97 atoms): 2,584 to 3,158 s each on 16 vCPUs (AMD EPYC)."]}